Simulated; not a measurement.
{"material": "Ni₂B on diamond(001)", "family": "contacts to diamond", "design": {"semiconductor": "diamond", "face": "(001)", "contact": "Ni2B", "termination": null}, "name": "Ni₂B on diamond(001)", "semiconductor": "diamond", "semiconductor_face": "(001)", "contact": "Ni2B", "contact_structure": "relaxed from COD 1511265", "contact_space_group": "I4/mcm", "spin": "none, so any magnetic order is left out", "terminating_element": null, "segregated_element": null, "method": "Periodic cells of alternating semiconductor and contact, each with two interfaces and its own orientation of the contact, which takes the strain. The learned potential PET-MAD chose each cell's endings and arrangement. Our DFT code then relaxed all but the semiconductor's middle in r²SCAN (PAW, 480 eV). A barrier joins r²SCAN's Fermi level to the bulk's HSE06 band edges through the electrostatic potential in that middle, with spin–orbit coupling in the valence edge. It and the interface energy are means of the cell's two interfaces. The interface energy is against the bulk semiconductor and the strained contact, whose strain energy is the learned potential's, at the chemical potentials given, which are in the middle of any range that is left free, and against the pure element for any added atoms. That with no reservoir has each cell at the potentials that favour it least, of those that the two crystals allow. A relaxation has settled once its forces are under 0.12 eV/Å and the next step promises under 0.03 eV, or once they are under 0.35 eV/Å and two steps have gained under 0.03 eV.", "check_against_measurements": {"summary": "This method failed its comparison with measurements on such contacts. Against published hole barriers of 38 contacts on bare or terminated diamond, it was 0.62 eV off (root mean square), and 0.31 eV too high on average. The difference between two contacts or terminations was 0.66 eV off, which ties with the 0.67 eV of predicting none. Compounds and interface energies are unchecked. That comparison came before terminated faces were made to keep their order, and a rerun of most of those cases was no better. The calculated gap is 5.30 eV, against a measured 5.47 (as quoted by Baumann and Nemanich, Journal of Applied Physics 83, 2072, 1998). So these values are this method's, and aren't known to be a real contact's.", "properties": {}}, "notes": ["with one cell, the barrier is that of the arrangement found, and another search could give a different one", "every interface is clean and at 0 K; the search lets the outer 3 to 4 Å of each crystal mix, which for a reactive metal can take up most or all of the contact, as that may be only 11 Å thick", "the search is short and can miss the lowest arrangement, and the barriers have no image lowering or band bending", "the k-mesh is shifted to leave out the zone's centre, so states at a band's very edge aren't sampled; a negative barrier means that the Fermi level lies in the band, and its size is rough", "VASP supplied the band edges' small steps from the k-mesh to the true extrema, and the spin–orbit shift"], "electron_barrier_eV": 4.59, "hole_barrier_eV": 0.7, "hse06_band_gap_eV": 5.3, "interface_energy_J_per_m2": 3.6, "interface_energy_with_no_reservoir_J_per_m2": 3.87, "values_are": "means over the cells", "cells_without_a_result": 0, "barrier_standard_error_eV": 0.14, "barrier_standard_error_is": "from the 0.14 eV by which such a contact's cells usually scatter", "chemical_potentials_against_the_elements_eV": {"C": 0.0, "Ni": -0.22, "B": -0.43}, "cells": [{"contact_face": "(001)", "contact_strains_percent": [2.2, 2.2], "area_angstrom2": 25.4, "formula": "C80B12Ni28", "electron_barrier_eV": 4.59, "hole_barrier_eV": 0.7, "interface_energy_J_per_m2": 3.6, "k_mesh": [6, 6, 1], "largest_force_eV_per_angstrom": 0.288, "relaxation_settled": true, "thickest_mixed_layer_angstrom": 0.0, "contact_atoms": 40, "contact_atoms_over_3.6_angstrom_from_the_semiconductors": 28, "structure_from_the_learned_potential": {"lattice_angstrom": [[5.035, 0.0, 0.0], [0.0, 5.035, 0.0], [1.258, 2.51, 32.595]], "species": ["B", "B", "Ni", "Ni", "Ni", "Ni", "B", "B", "Ni", "Ni", "Ni", "Ni", "C", "C", "C", "C", "C", "C", "C", "C", "C", "C", "C", "C", "C", "C", "C", "C", "C", "C", "C", "C", "C", "C", "C", "C", "C", "C", "C", "C", "C", "C", "C", "C", "C", "C", "C", "C", "C", "C", "C", "C", "C", "C", "C", "C", "C", "C", "C", "C", "C", "C", "C", "C", "C", "C", "C", "C", "C", "C", "C", "C", "C", "C", "C", "C", "C", "C", "C", "C", "C", "C", "C", "C", "C", "C", "C", "C", "C", "C", "C", "C", "Ni", "Ni", "Ni", "Ni", "B", "B", "Ni", "Ni", "Ni", "Ni", "B", "B", "Ni", "Ni", "Ni", "Ni", "B", "B", "Ni", "Ni", "Ni", "Ni", "B", "B", "Ni", "Ni", "Ni", "Ni"], "cartesian_positions_angstrom": [[3.779, 2.524, -13.615], [1.26, 0.007, -13.612], [4.606, 4.185, -12.598], [2.09, 3.379, -12.6], [0.436, 1.668, -12.6], [2.953, 0.862, -12.601], [1.263, 0.003, -11.605], [3.78, 2.52, -11.605], [4.981, 1.194, -10.319], [2.463, 1.318, -10.316], [0.068, 3.71, -10.322], [2.588, 3.837, -10.318], [1.25, 1.26, -8.868], [1.281, 3.768, -8.875], [3.802, 3.776, -8.869], [3.768, 1.243, -8.867], [1.266, 5.029, -8.024], [1.263, 2.519, -8.022], [3.791, -0.007, -8.016], [3.789, 2.51, -8.022], [2.529, 2.512, -7.114], [2.53, 5.038, -7.108], [0.006, 2.516, -7.111], [0.012, -0.008, -7.105], [2.525, 1.257, -6.228], [2.521, 3.772, -6.231], [0.01, 1.258, -6.231], [-0.0, 3.77, -6.218], [3.787, 1.257, -5.342], [1.264, 3.773, -5.339], [3.775, 3.776, -5.34], [1.266, 1.256, -5.339], [1.258, 2.513, -4.449], [3.776, 2.518, -4.453], [1.259, 5.034, -4.447], [3.777, -0.002, -4.451], [2.518, 2.518, -3.561], [2.518, 0.0, -3.561], [0.0, 2.518, -3.561], [0.0, 0.0, -3.561], [2.518, 3.777, -2.67], [2.518, 1.259, -2.67], [0.0, 3.777, -2.67], [0.0, 1.259, -2.67], [3.777, 1.259, -1.78], [3.777, 3.777, -1.78], [1.259, 1.259, -1.78], [1.259, 3.777, -1.78], [3.777, 2.518, -0.89], [3.777, 5.036, -0.89], [1.259, 2.518, -0.89], [1.259, 5.036, -0.89], [0.0, 0.0, 0.0], [0.0, 2.518, 0.0], [2.518, 0.0, 0.0], [2.518, 2.518, 0.0], [0.0, 1.259, 0.89], [0.0, 3.777, 0.89], [2.518, 1.259, 0.89], [2.518, 3.777, 0.89], [1.259, 3.777, 1.78], [1.259, 1.259, 1.78], [3.777, 3.777, 1.78], [3.777, 1.259, 1.78], [1.259, 0.0, 2.67], [1.259, 2.518, 2.67], [3.777, 0.0, 2.67], [3.777, 2.518, 2.67], [2.518, 2.518, 3.561], [2.518, 0.0, 3.561], [5.036, 2.518, 3.561], [5.036, 0.0, 3.561], [2.509, 1.255, 4.449], [-0.005, 1.254, 4.45], [-0.003, 3.781, 4.449], [2.515, 3.781, 4.447], [1.252, 1.258, 5.336], [1.263, 3.78, 5.335], [3.77, 3.779, 5.338], [3.767, 1.258, 5.339], [1.261, 0.003, 6.226], [3.768, 2.517, 6.222], [3.775, 5.04, 6.229], [1.255, 2.518, 6.221], [2.512, 2.524, 7.13], [5.03, 2.508, 7.131], [2.517, 5.04, 7.14], [5.035, 5.042, 7.144], [5.019, 3.764, 7.979], [2.53, 1.262, 7.982], [2.499, 3.783, 7.984], [0.013, 1.267, 7.992], [3.713, 3.838, 9.434], [3.836, 1.321, 9.438], [1.194, 3.716, 9.437], [1.319, 1.199, 9.439], [5.034, 5.04, 10.718], [2.515, 2.522, 10.719], [3.344, 0.861, 11.716], [0.825, 1.665, 11.716], [4.209, 3.379, 11.715], [1.692, 4.183, 11.717], [2.517, 2.523, 12.73], [5.035, 5.039, 12.732], [0.843, 3.362, 13.794], [4.194, 1.68, 13.794], [1.677, 0.845, 13.793], [3.36, 4.198, 13.794], [5.036, 5.038, 14.813], [2.517, 2.52, 14.815], [3.362, 0.843, 15.855], [1.677, 4.196, 15.856], [4.195, 3.362, 15.855], [0.844, 1.678, 15.856], [2.519, 2.519, 16.897], [5.036, 5.036, 16.899], [0.845, 3.358, 17.917], [4.196, 1.677, 17.917], [1.678, 0.842, 17.917], [3.362, 4.194, 17.918]]}, "structure_relaxed_in_r2scan": {"lattice_angstrom": [[5.035, 0.0, 0.0], [0.0, 5.035, 0.0], [1.25, 2.516, 32.571]], "species": ["B", "B", "Ni", "Ni", "Ni", "Ni", "B", "B", "Ni", "Ni", "Ni", "Ni", "C", "C", "C", "C", "C", "C", "C", "C", "C", "C", "C", "C", "C", "C", "C", "C", "C", "C", "C", "C", "C", "C", "C", "C", "C", "C", "C", "C", "C", "C", "C", "C", "C", "C", "C", "C", "C", "C", "C", "C", "C", "C", "C", "C", "C", "C", "C", "C", "C", "C", "C", "C", "C", "C", "C", "C", "C", "C", "C", "C", "C", "C", "C", "C", "C", "C", "C", "C", "C", "C", "C", "C", "C", "C", "C", "C", "C", "C", "C", "C", "Ni", "Ni", "Ni", "Ni", "B", "B", "Ni", "Ni", "Ni", "Ni", "B", "B", "Ni", "Ni", "Ni", "Ni", "B", "B", "Ni", "Ni", "Ni", "Ni", "B", "B", "Ni", "Ni", "Ni", "Ni"], "cartesian_positions_angstrom": [[3.785, 2.522, -13.649], [1.267, 0.004, -13.649], [4.618, 4.172, -12.594], [2.1, 3.389, -12.595], [0.433, 1.654, -12.594], [2.951, 0.872, -12.595], [1.266, 0.003, -11.594], [3.784, 2.521, -11.594], [4.987, 1.198, -10.346], [2.47, 1.325, -10.346], [0.061, 3.716, -10.344], [2.578, 3.842, -10.345], [1.252, 1.269, -8.879], [1.28, 3.775, -8.872], [3.796, 3.784, -8.876], [3.768, 1.256, -8.875], [1.263, 5.044, -8.035], [1.259, 2.518, -8.029], [3.778, 0.002, -8.033], [3.776, 2.521, -8.035], [2.519, 2.521, -7.117], [2.52, 5.035, -7.119], [-0.002, 2.523, -7.119], [0.002, -0.0, -7.123], [2.52, 1.26, -6.234], [2.516, 3.779, -6.228], [0.002, 1.26, -6.238], [0.0, 3.781, -6.23], [3.779, 1.261, -5.342], [1.259, 3.779, -5.332], [3.778, 3.781, -5.334], [1.258, 1.263, -5.343], [1.259, 2.517, -4.448], [3.776, 2.518, -4.45], [1.259, 5.043, -4.45], [3.776, 0.007, -4.447], [2.518, 2.518, -3.561], [2.518, 0.0, -3.561], [0.0, 2.518, -3.561], [0.0, 0.0, -3.561], [2.518, 3.777, -2.67], [2.518, 1.259, -2.67], [0.0, 3.777, -2.67], [0.0, 1.259, -2.67], [3.777, 1.259, -1.78], [3.777, 3.777, -1.78], [1.259, 1.259, -1.78], [1.259, 3.777, -1.78], [3.777, 2.518, -0.89], [3.777, 5.036, -0.89], [1.259, 2.518, -0.89], [1.259, 5.036, -0.89], [0.0, 0.0, 0.0], [0.0, 2.518, 0.0], [2.518, 0.0, 0.0], [2.518, 2.518, 0.0], [0.0, 1.259, 0.89], [0.0, 3.777, 0.89], [2.518, 1.259, 0.89], [2.518, 3.777, 0.89], [1.259, 3.777, 1.78], [1.259, 1.259, 1.78], [3.777, 3.777, 1.78], [3.777, 1.259, 1.78], [1.259, 0.0, 2.67], [1.259, 2.518, 2.67], [3.777, 0.0, 2.67], [3.777, 2.518, 2.67], [2.518, 2.518, 3.561], [2.518, 0.0, 3.561], [5.036, 2.518, 3.561], [5.036, 0.0, 3.561], [2.511, 1.259, 4.451], [-0.006, 1.259, 4.447], [-0.006, 3.777, 4.449], [2.511, 3.776, 4.447], [1.25, 1.262, 5.34], [1.254, 3.78, 5.337], [3.77, 3.781, 5.336], [3.771, 1.263, 5.34], [1.256, 0.003, 6.222], [3.769, 2.523, 6.22], [3.773, 5.038, 6.22], [1.256, 2.522, 6.22], [2.512, 2.52, 7.135], [5.03, 2.527, 7.129], [2.516, 5.037, 7.134], [5.031, 5.04, 7.136], [5.02, 3.776, 7.98], [2.53, 1.257, 7.978], [2.503, 3.783, 7.979], [0.012, 1.272, 7.976], [3.722, 3.843, 9.448], [3.829, 1.326, 9.447], [1.204, 3.717, 9.448], [1.311, 1.199, 9.447], [5.034, 5.038, 10.696], [2.516, 2.52, 10.696], [3.35, 0.87, 11.697], [0.833, 1.652, 11.697], [4.201, 3.388, 11.697], [1.683, 4.17, 11.697], [2.517, 2.52, 12.752], [5.034, 5.038, 12.752], [0.841, 3.357, 13.772], [4.193, 1.683, 13.772], [1.675, 0.84, 13.772], [3.358, 4.201, 13.772], [5.034, 5.038, 14.8], [2.517, 2.52, 14.8], [3.361, 0.844, 15.837], [1.673, 4.196, 15.837], [4.19, 3.362, 15.837], [0.843, 1.678, 15.837], [2.517, 2.52, 16.873], [5.035, 5.038, 16.873], [0.841, 3.357, 17.901], [4.193, 1.683, 17.901], [1.675, 0.839, 17.901], [3.358, 4.2, 17.901]]}}], "notes_on_the_results": {"notes": ["the search could add or remove atoms at the chemical potentials given, as if from a reservoir, and the interface energy includes what that gained; had the two crystals been their only source, with pure elements left over, the same cells would give 3.87 J/m², or less if those elements reacted in turn"]}, "run_times": ["structure search with the learned potential PET-MAD, 3 runs (120 to 249 atoms): 838 to 1,453 s each on 16 vCPUs (AMD EPYC, Intel Xeon).", "r²SCAN relaxation in our DFT code (120 atoms): 372 s on 16 vCPUs (AMD EPYC).", "r²SCAN single point in our DFT code (120 atoms): 381 s on 16 vCPUs (AMD EPYC)."]}